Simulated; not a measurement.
{"formula": "Cs2Ni3CoF12", "space_group": "C2/m", "property": "relaxed structure and formation energy", "method": {"name": "r²SCAN+U (U = 2.4 eV on Ni and 2.3 eV on Co)", "program": "dft", "known_error": "On oxides and halides with a U in our tests, it missed measured formation enthalpies by 0.03 eV per atom and volumes by 1% on average. Its competing phases and elements may have used any of our builds. Put on one zero, their energies agreed within 0.13 meV per atom in nine of ten, but about one magnetic run in fifty ended in another state."}, "notes": ["A learned potential took the relaxation's first steps, and DFT finished it. No distortion of lower symmetry was looked for, except any that an order of spins or orbitals brings, so the crystal may be unstable against one.", "The hull is built from a list of measured and predicted phases of these elements, in the same method. Most of those were relaxed by a learned potential and then loosely by DFT, which in a few left the potential's cell as it was.", "The energies of the metals with a U, and of O₂, F₂ and Cl₂, each have a shift that is fitted to measured formation enthalpies.", "In our tests on fluorides of Cr and Co, the method favoured the metal's higher valence by about 0.2 eV per metal atom, which bears on the energy above the hull.", "A label such as Ni1 counts that element's sites, in the structure's order.", "The formation energy is relative to bcc Cs, Ni's fitted energy, Co's fitted energy and F₂'s fitted energy.", "r²SCAN+U can choose the wrong magnetic order, or give one to a crystal that really has none.", "With a U, an order of the d orbitals can distort a crystal far more than it really does."], "caution": "Some of these results are doubtful; see the notes after them.", "values": {"formation_energy_eV_per_atom": -2.426, "band_gap_eV": 0.0, "states_at_fermi_level_per_eV_per_atom": 0.02, "unenhanced_sommerfeld_coefficient_mJ_per_K2_per_mol_of_atoms": 0.06, "density_g_per_cm3": 4.54, "volume_Å3_per_atom": 14.81, "magnetic_order": "ferrimagnetic", "kind_of_order_is_decided_in_this_method": true, "net_moment_μB_per_formula_unit": 1.0, "dimensions_of_bonding": 3, "is_polar": false, "nearest_neighbours_Å": {"Co–F": 1.91, "Ni–F": 1.92, "Cs–F": 3.12}, "neighbours": {"Cs": "18 F (6 at 3.12 to 3.15 and 12 at 3.61 to 3.76 Å)", "Ni1 and Ni2": "6 F at 1.92 to 2.00 Å [NiF₆ octahedron]", "Co": "6 F (4 at 1.91 and 2 at 1.93 Å) [CoF₆ octahedron, angles 87 to 93°]", "F1 and F3": "1 Co at 1.91 to 1.93 Å, 1 Ni at 1.99 to 2.00 Å (Co–F–Ni 137°) and 3 Cs (1 at 3.12 to 3.15 and 2 at 3.61 to 3.64 Å)", "F2 and F4": "2 Ni at 1.92 Å (138° apart) and 1 Cs at 3.12 to 3.13 Å"}, "shortest_distances_of_other_pairs_Å": {"Ni–Ni": 3.58, "Ni–Co": 3.64}}, "structure": {"cell": {"a": 12.416, "b": 7.166, "c": 7.306, "beta": 124.87}, "sites": [["Cs", "4i", 0.3766, 0, 0.631], ["Ni", "2a", 0, 0, 0], ["Ni", "4e", 0.25, 0.25, 0], ["Co", "2c", 0, 0, 0.5], ["F", "4i", 0.0707, 0, 0.323], ["F", "4i", 0.3171, 0, 0.0652], ["F", "8j", 0.1215, 0.1934, 0.6758], ["F", "8j", 0.1249, 0.1932, 0.0663]], "relaxed_in": "r²SCAN+U (U = 2.4 eV on Ni and 2.3 eV on Co)", "before_relaxation": {"source": "a calculated one from the Alexandria database", "space_group": "R-3m", "cell": {"a": 7.272, "c": 18.109}, "sites": [["Cs", "6c", 0, 0, 0.377], ["Ni", "9d", 0.5, 0, 0.5], ["Co", "3a", 0, 0, 0], ["F", "18h", 0.1294, 0.8706, 0.1894], ["F", "18h", 0.1286, 0.8714, 0.9424]]}}, "notes_on_the_results": {"notes": ["The states at the Fermi level are averaged over about 0.1 eV. Its bands overlap so little that this average may be what gives it most of them, so they and the Sommerfeld coefficient are only rough.", "The crystal's structure is within 0.1 Å of space group R-3m.", "The crystal's relaxation began in space group R-3m with 18 atoms in the primitive cell, and didn't keep that symmetry.", "Through its 6 F, each Ni shares corners with 4 Ni (Ni–F–Ni 138°) and 2 Co. Through its 6 F, Co shares corners with 6 Ni. That count leaves out Cs.", "Another structure of this formula, one built by analogy with a form of Cs₂Cu₃CoF₁₂, in space group R-3m too, with much the same sites but 2% smaller in volume, lies 9 meV per atom above the crystal.", "Occupations of the d shells' natural orbitals, out of 1 for each spin, with U = 2.3 eV on Co and 2.4 eV on Ni: Ni1, majority 1.00 × 3, 0.98, 0.85 and minority 1.00 × 3, 0.14, 0.12; Ni2, majority 1.00 × 3, 0.98, 0.85 and minority 1.00 × 3, 0.14, 0.12; Co, majority 1.00 × 3, 0.99 × 2 and minority 1.00, 0.28, 0.25, 0.11, 0.10.", "The electrons with a U may settle in several states, and this is the lowest that a search found in this cell. The orbitals with a U have less symmetry than the starting structure, and the atoms were free to follow.", "Any gap is under 0.05 eV, as the valence and conduction bands touch or nearly do. They are at most 0.01 eV apart.", "The crystal comes out as a metal with its U, which suits insulators: a U favours moments, and an order of charges or orbitals that would open a gap can be missed."]}, "run_times": {"relaxation_and_ground_state": ["The learned potential PET-OMat, first guess at the structure, which DFT may not use (18 atoms): 7 s on 4 vCPUs (Intel Xeon).", "r²SCAN+U single point, 8 runs (18 atoms): from 18 s (3×3×3 k-mesh, spin-polarised, light settings) to 60 s (48 k-points, spin-polarised) on 4 vCPUs (Intel Xeon), summing to 5.2 min.", "r²SCAN+U single point, 12 runs (spin-polarised, light settings): from 12 s (18 atoms, 72 k-points) to 43 s (36 atoms, 36 k-points) on 16 vCPUs (Intel Xeon), summing to 5.5 min.", "r²SCAN+U search for the lowest filling of the orbitals, 4 runs (18 atoms, 2×2×2 k-mesh, spin-polarised, light settings): 25 s to 18 min each on 4 vCPUs (Intel Xeon), summing to 29 min.", "r²SCAN+U relaxation, 9 runs (18 atoms, spin-polarised): from 40 s (72 k-points, 7 steps) to 2.1 min (144 k-points, 7 steps) on 16 vCPUs (Intel Xeon), summing to 10 min.", "r²SCAN+U single point, 3 runs (spin-polarised, light settings): from 2.2 min (18 atoms, 4×4×4 k-mesh) to 4.0 min (36 atoms, 32 k-points) on 16 vCPUs (Intel Xeon), summing to 8.9 min.", "r²SCAN+U single point with band energies, 3 runs (18 atoms, 7×7×7 k-mesh, spin-polarised): from 46 s (bands at 25 k-points) to 68 s (bands at 144 k-points) on 16 vCPUs (Intel Xeon), summing to 2.8 min.", "Together these used 9.6 vCPU-hours."]}}